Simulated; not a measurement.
{"material": "amorphous Al₀.₅Ga₀.₅O₁.₀₉N₀.₂₇ on 4H-SiC", "family": "amorphous insulators on GaN and silicon carbide", "design": {"channel": "4H-SiC", "host": "Al", "guest": "Ga", "share": 0.5, "nitrogen": 0.2}, "what": "one periodic stack of amorphous Al₀.₅Ga₀.₅O₁.₀₉N₀.₂₇ and 4H-SiC(0001), with two interfaces", "formula": "Al25Ga25C120H24N16O63Si120", "method": "Quenched from the melt with the learned potential PET-MAD, and partly relaxed in r²SCAN with the channel's inner planes held. The barriers use this stack's line-up, HSE06 edges for the channel, and dielectric-dependent PBE0 edges for the vibrating glass. The channel is two mirrored halves, whose backs are capped with hydrogen and face each other across a gap.", "check_against_measurements": {"summary": "Barriers for holes were compared with 18 photoemission values from three groups, mostly of simple oxides on GaN. A change of insulator within one group's values was 0.63 eV off, against 1.03 eV for predicting no change, but among the metal oxides alone it was hardly better than predicting no change. Barriers for electrons failed the same check (1.6 eV off, no better than no change), and oxynitrides, the interface's own dipole and the other properties are unchecked.", "properties": {"barrier for holes": {"bar": "missed, with an error in a change of 0.63 eV, where 0.5 was allowed and predicting no change gives 1.03", "least_change_taken_as_resolved": "0.65 eV"}}, "failed": {"barrier for electrons": "an error in a change of 1.63 eV, against a bar of 0.50 and 1.60 for predicting no change"}}, "known_limit": "Against 12 measured cases on GaN and SiC, ten of this method's conduction edges were within about 0.8 eV, as often high as low. MgO's was about 3 eV too low, and that of an oxide of Al and Ti 1.5 eV too high. So a change in the barrier for electrons between insulators was no better than predicting none.", "caveats": ["By our own rule, a cell is partly crystallised if its cations' strongest Bragg peak is over half a perfect crystal's. Glassy ones have 0.15 to 0.4 of it, and some lie between.", "The hybrid's gaps of these glasses can miss those of real films by about 2 eV either way. Silica's is 9.9 eV against a measured 8.9 (Afanas'ev and Stesmans, 2000), and MgO's barriers on GaN are 2.3 eV for holes and 0.1 for electrons, against a measured 1.2 and 2.8 (Supardan and colleagues, 2019)."], "against_photoemission": "This very pair wasn't compared. In the check's Al₂O₃ on 4H-SiC, the insulator's conduction edge over the channel's valence edge is 0.82 eV below one group's measured value, and the barrier for holes is 0.71 eV above one group's measured value. In the check's Al₂Hf₂O₇ on 4H-SiC, the insulator's conduction edge over the channel's valence edge is 0.24 eV below one group's measured value, and the barrier for holes is 1.01 eV above one group's measured value. Nitrogen moves the valence edge, and this design may miss by another amount.", "quench_ps": 13.8, "partly_crystallised": false, "strongest_bragg_peak_of_the_cations": 0.248, "barriers_ev": {"electrons": -0.651, "holes": 2.365}, "r2scan_gap_at_one_k_point_ev": 2.055, "largest_force_left_ev_angstrom": 0.061, "structure_from_learned_potential": {"lattice_angstrom": [[9.228, 5.328, 0.0], [-9.228, 5.328, 0.0], [0.0, 0.0, 45.308]], "sites_fractional": [["Si", 0.0107, 0.5064, 0.6093], ["Si", 0.1719, 0.8373, 0.6047], ["Si", 0.9993, 0.9994, 0.6042], ["Si", 0.1695, 0.33, 0.6028], ["Si", 0.3367, 0.6689, 0.6046], ["Si", 0.3326, 0.1667, 0.6042], ["Si", 0.5034, 0.5031, 0.6044], ["Si", 0.6645, 0.8331, 0.606], ["Si", 0.4984, 0.0009, 0.604], ["Si", 0.6674, 0.3362, 0.6068], ["Si", 0.8367, 0.6695, 0.6051], ["Si", 0.8344, 0.1669, 0.6055], ["C", 0.1705, 0.6695, 0.5916], ["C", 0.334, 0.0021, 0.59], ["C", 0.1664, 0.1644, 0.5897], ["C", 0.3357, 0.5013, 0.5908], ["C", 0.5014, 0.8341, 0.5906], ["C", 0.5012, 0.3356, 0.5914], ["C", 0.6688, 0.6695, 0.5913], ["C", 0.8311, 0.9986, 0.5913], ["C", 0.6687, 0.17, 0.5916], ["C", 0.8388, 0.5014, 0.5933], ["C", 0.0033, 0.8344, 0.5911], ["C", 0.0022, 0.3356, 0.5925], ["Si", 0.1668, 0.6668, 0.5497], ["Si", 0.3333, 0.0001, 0.5489], ["Si", 0.1665, 0.1659, 0.5487], ["Si", 0.3339, 0.5003, 0.5491], ["Si", 0.5002, 0.8333, 0.5493], ["Si", 0.5005, 0.3338, 0.5495], ["Si", 0.667, 0.6675, 0.5494], ["Si", 0.8321, 0.9993, 0.5496], ["Si", 0.6674, 0.1677, 0.5498], ["Si", 0.8349, 0.4999, 0.5506], ["Si", 0.0008, 0.8334, 0.5495], ["Si", 0.9996, 0.3339, 0.55], ["C", 0.1667, 0.5, 0.5355], ["C", 0.3333, 0.8333, 0.5355], ["C", 0.1667, 1.0, 0.5355], ["C", 0.3333, 0.3333, 0.5355], ["C", 0.5, 0.6667, 0.5355], ["C", 0.5, 0.1667, 0.5355], ["C", 0.6667, 0.5, 0.5355], ["C", 0.8333, 0.8333, 0.5355], ["C", 0.6667, 1.0, 0.5355], ["C", 0.8333, 0.3333, 0.5355], ["C", 0.0, 0.6667, 0.5355], ["C", 0.0, 0.1667, 0.5355], ["Si", 0.1667, 0.5, 0.4937], ["Si", 0.3333, 0.8333, 0.4937], ["Si", 0.1667, 1.0, 0.4937], ["Si", 0.3333, 0.3333, 0.4937], ["Si", 0.5, 0.6667, 0.4937], ["Si", 0.5, 0.1667, 0.4937], ["Si", 0.6667, 0.5, 0.4937], ["Si", 0.8333, 0.8333, 0.4937], ["Si", 0.6667, 1.0, 0.4937], ["Si", 0.8333, 0.3333, 0.4937], ["Si", 0.0, 0.6667, 0.4937], ["Si", 0.0, 0.1667, 0.4937], ["C", 0.1667, 0.6667, 0.4798], ["C", 0.3333, 0.0, 0.4798], ["C", 0.1667, 0.1667, 0.4798], ["C", 0.3333, 0.5, 0.4798], ["C", 0.5, 0.8333, 0.4798], ["C", 0.5, 0.3333, 0.4798], ["C", 0.6667, 0.6667, 0.4798], ["C", 0.8333, 0.0, 0.4798], ["C", 0.6667, 0.1667, 0.4798], ["C", 0.8333, 0.5, 0.4798], ["C", 0.0, 0.8333, 0.4798], ["C", 0.0, 0.3333, 0.4798], ["Si", 0.1667, 0.6667, 0.4381], ["Si", 0.3333, 0.0, 0.4381], ["Si", 0.1667, 0.1667, 0.4381], ["Si", 0.3333, 0.5, 0.4381], ["Si", 0.5, 0.8333, 0.4381], ["Si", 0.5, 0.3333, 0.4381], ["Si", 0.6667, 0.6667, 0.4381], ["Si", 0.8333, 0.0, 0.4381], ["Si", 0.6667, 0.1667, 0.4381], ["Si", 0.8333, 0.5, 0.4381], ["Si", 0.0, 0.8333, 0.4381], ["Si", 0.0, 0.3333, 0.4381], ["C", 1.0, 0.5, 0.4244], ["C", 0.1667, 0.8333, 0.4244], ["C", 0.0, 0.0, 0.4244], ["C", 0.1667, 0.3333, 0.4244], ["C", 0.3333, 0.6667, 0.4244], ["C", 0.3333, 0.1667, 0.4244], ["C", 0.5, 0.5, 0.4244], ["C", 0.6667, 0.8333, 0.4244], ["C", 0.5, 1.0, 0.4244], ["C", 0.6667, 0.3333, 0.4244], ["C", 0.8333, 0.6667, 0.4244], ["C", 0.8333, 0.1667, 0.4244], ["Si", 1.0, 0.5, 0.3826], ["Si", 0.1667, 0.8333, 0.3826], ["Si", 0.0, 0.0, 0.3826], ["Si", 0.1667, 0.3333, 0.3826], ["Si", 0.3333, 0.6667, 0.3826], ["Si", 0.3333, 0.1667, 0.3826], ["Si", 0.5, 0.5, 0.3826], ["Si", 0.6667, 0.8333, 0.3826], ["Si", 0.5, 1.0, 0.3826], ["Si", 0.6667, 0.3333, 0.3826], ["Si", 0.8333, 0.6667, 0.3826], ["Si", 0.8333, 0.1667, 0.3826], ["C", 0.1667, 0.6667, 0.3686], ["C", 0.3333, 0.0, 0.3686], ["C", 0.1667, 0.1667, 0.3686], ["C", 0.3333, 0.5, 0.3686], ["C", 0.5, 0.8333, 0.3686], ["C", 0.5, 0.3333, 0.3686], ["C", 0.6667, 0.6667, 0.3686], ["C", 0.8333, 0.0, 0.3686], ["C", 0.6667, 0.1667, 0.3686], ["C", 0.8333, 0.5, 0.3686], ["C", 0.0, 0.8333, 0.3686], ["C", 0.0, 0.3333, 0.3686], ["H", 0.1667, 0.6667, 0.345], ["H", 0.3333, 0.0, 0.345], ["H", 0.1667, 0.1667, 0.345], ["H", 0.3333, 0.5, 0.345], ["H", 0.5, 0.8333, 0.345], ["H", 0.5, 0.3333, 0.345], ["H", 0.6667, 0.6667, 0.345], ["H", 0.8333, 0.0, 0.345], ["H", 0.6667, 0.1667, 0.345], ["H", 0.8333, 0.5, 0.345], ["H", 0.0, 0.8333, 0.345], ["H", 0.0, 0.3333, 0.345], ["Si", 0.0021, 0.5045, 0.9994], ["Si", 0.1688, 0.8437, 0.9974], ["Si", 0.9943, 0.0015, 0.9975], ["Si", 0.1675, 0.3369, 0.9997], ["Si", 0.3307, 0.6677, 0.9996], ["Si", 0.3361, 0.1726, 0.0012], ["Si", 0.4974, 0.5006, 0.0011], ["Si", 0.6607, 0.8347, 0.0009], ["Si", 0.4993, 0.9995, 0.9993], ["Si", 0.665, 0.3335, 0.0011], ["Si", 0.8284, 0.6687, 0.9997], ["Si", 0.8305, 0.1697, 0.999], ["C", 0.1659, 0.6737, 0.013], ["C", 0.3349, 0.0042, 0.0135], ["C", 0.1632, 0.1669, 0.013], ["C", 0.3323, 0.501, 0.0144], ["C", 0.4965, 0.8332, 0.0144], ["C", 0.5013, 0.3367, 0.0149], ["C", 0.6637, 0.6685, 0.0141], ["C", 0.8309, 0.0026, 0.013], ["C", 0.6656, 0.1681, 0.0139], ["C", 0.8328, 0.503, 0.013], ["C", 0.9971, 0.8357, 0.0122], ["C", 0.9994, 0.335, 0.0133], ["Si", 0.1666, 0.6685, 0.0549], ["Si", 0.3334, 0.0001, 0.0552], ["Si", 0.1653, 0.1663, 0.0551], ["Si", 0.3331, 0.5001, 0.0557], ["Si", 0.499, 0.833, 0.0556], ["Si", 0.5002, 0.3335, 0.0561], ["Si", 0.6661, 0.667, 0.0557], ["Si", 0.8335, 0.0008, 0.0551], ["Si", 0.6664, 0.1667, 0.0555], ["Si", 0.8339, 0.501, 0.0553], ["Si", 0.9996, 0.8338, 0.0547], ["Si", 1.0, 0.3333, 0.0552], ["C", 0.1667, 0.5, 0.0693], ["C", 0.3333, 0.8333, 0.0693], ["C", 0.1667, 1.0, 0.0693], ["C", 0.3333, 0.3333, 0.0693], ["C", 0.5, 0.6667, 0.0693], ["C", 0.5, 0.1667, 0.0693], ["C", 0.6667, 0.5, 0.0693], ["C", 0.8333, 0.8333, 0.0693], ["C", 0.6667, 1.0, 0.0693], ["C", 0.8333, 0.3333, 0.0693], ["C", 0.0, 0.6667, 0.0693], ["C", 0.0, 0.1667, 0.0693], ["Si", 0.1667, 0.5, 0.1111], ["Si", 0.3333, 0.8333, 0.1111], ["Si", 0.1667, 1.0, 0.1111], ["Si", 0.3333, 0.3333, 0.1111], ["Si", 0.5, 0.6667, 0.1111], ["Si", 0.5, 0.1667, 0.1111], ["Si", 0.6667, 0.5, 0.1111], ["Si", 0.8333, 0.8333, 0.1111], ["Si", 0.6667, 1.0, 0.1111], ["Si", 0.8333, 0.3333, 0.1111], ["Si", 0.0, 0.6667, 0.1111], ["Si", 0.0, 0.1667, 0.1111], ["C", 0.1667, 0.6667, 0.1251], ["C", 0.3333, 0.0, 0.1251], ["C", 0.1667, 0.1667, 0.1251], ["C", 0.3333, 0.5, 0.1251], ["C", 0.5, 0.8333, 0.1251], ["C", 0.5, 0.3333, 0.1251], ["C", 0.6667, 0.6667, 0.1251], ["C", 0.8333, 0.0, 0.1251], ["C", 0.6667, 0.1667, 0.1251], ["C", 0.8333, 0.5, 0.1251], ["C", 0.0, 0.8333, 0.1251], ["C", 0.0, 0.3333, 0.1251], ["Si", 0.1667, 0.6667, 0.1667], ["Si", 0.3333, 0.0, 0.1667], ["Si", 0.1667, 0.1667, 0.1667], ["Si", 0.3333, 0.5, 0.1667], ["Si", 0.5, 0.8333, 0.1667], ["Si", 0.5, 0.3333, 0.1667], ["Si", 0.6667, 0.6667, 0.1667], ["Si", 0.8333, 0.0, 0.1667], ["Si", 0.6667, 0.1667, 0.1667], ["Si", 0.8333, 0.5, 0.1667], ["Si", 0.0, 0.8333, 0.1667], ["Si", 0.0, 0.3333, 0.1667], ["C", 1.0, 0.5, 0.1805], ["C", 0.1667, 0.8333, 0.1805], ["C", 0.0, 0.0, 0.1805], ["C", 0.1667, 0.3333, 0.1805], ["C", 0.3333, 0.6667, 0.1805], ["C", 0.3333, 0.1667, 0.1805], ["C", 0.5, 0.5, 0.1805], ["C", 0.6667, 0.8333, 0.1805], ["C", 0.5, 1.0, 0.1805], ["C", 0.6667, 0.3333, 0.1805], ["C", 0.8333, 0.6667, 0.1805], ["C", 0.8333, 0.1667, 0.1805], ["Si", 1.0, 0.5, 0.2223], ["Si", 0.1667, 0.8333, 0.2223], ["Si", 0.0, 0.0, 0.2223], ["Si", 0.1667, 0.3333, 0.2223], ["Si", 0.3333, 0.6667, 0.2223], ["Si", 0.3333, 0.1667, 0.2223], ["Si", 0.5, 0.5, 0.2223], ["Si", 0.6667, 0.8333, 0.2223], ["Si", 0.5, 1.0, 0.2223], ["Si", 0.6667, 0.3333, 0.2223], ["Si", 0.8333, 0.6667, 0.2223], ["Si", 0.8333, 0.1667, 0.2223], ["C", 0.1667, 0.6667, 0.2362], ["C", 0.3333, 0.0, 0.2362], ["C", 0.1667, 0.1667, 0.2362], ["C", 0.3333, 0.5, 0.2362], ["C", 0.5, 0.8333, 0.2362], ["C", 0.5, 0.3333, 0.2362], ["C", 0.6667, 0.6667, 0.2362], ["C", 0.8333, 0.0, 0.2362], ["C", 0.6667, 0.1667, 0.2362], ["C", 0.8333, 0.5, 0.2362], ["C", 0.0, 0.8333, 0.2362], ["C", 0.0, 0.3333, 0.2362], ["H", 0.1667, 0.6667, 0.2598], ["H", 0.3333, 0.0, 0.2598], ["H", 0.1667, 0.1667, 0.2598], ["H", 0.3333, 0.5, 0.2598], ["H", 0.5, 0.8333, 0.2598], ["H", 0.5, 0.3333, 0.2598], ["H", 0.6667, 0.6667, 0.2598], ["H", 0.8333, 0.0, 0.2598], ["H", 0.6667, 0.1667, 0.2598], ["H", 0.8333, 0.5, 0.2598], ["H", 0.0, 0.8333, 0.2598], ["H", 0.0, 0.3333, 0.2598], ["N", 0.0059, 0.182, 0.8797], ["Ga", 0.0723, 0.1512, 0.6642], ["Al", 0.6212, 0.6438, 0.72], ["O", 0.343, 0.6586, 0.6415], ["Al", 0.8659, 0.2407, 0.6971], ["Al", 0.8482, 0.1706, 0.7921], ["O", 0.3268, 0.162, 0.6402], ["N", 0.3384, 0.9857, 0.7011], ["O", 0.8794, 0.7548, 0.8013], ["Al", 0.6595, 0.4878, 0.944], ["Ga", 0.2122, 0.2466, 0.8807], ["O", 0.6344, 0.3419, 0.8169], ["O", 0.6625, 0.8391, 0.9643], ["O", 0.3345, 0.489, 0.6851], ["N", 0.8773, 0.5905, 0.7509], ["N", 0.9619, 0.5082, 0.8644], ["O", 0.2951, 0.4915, 0.916], ["Ga", 0.8658, 0.6697, 0.6779], ["O", 0.5001, 0.4853, 0.9646], ["Al", 0.8037, 0.828, 0.9437], ["Al", 0.1693, 0.5114, 0.9444], ["O", 0.2881, 0.6436, 0.8603], ["Ga", 0.3435, 0.9435, 0.8298], ["Al", 0.1505, 0.7063, 0.6674], ["O", 0.961, 0.3586, 0.9166], ["O", 0.9602, 0.1844, 0.822], ["N", 0.6909, 0.5461, 0.6966], ["Ga", 0.7187, 0.6922, 0.8276], ["Ga", 0.0273, 0.8893, 0.8268], ["O", 0.6995, 0.9766, 0.8646], ["Ga", 0.375, 0.5551, 0.8379], ["O", 0.8627, 0.877, 0.847], ["O", 0.3487, 0.2899, 0.7887], ["N", 0.9885, 0.9917, 0.958], ["Al", 0.1834, 0.0394, 0.9472], ["N", 0.3153, 0.341, 0.8475], ["Ga", 0.7793, 0.2896, 0.9372], ["O", 0.1823, 0.3541, 0.963], ["O", 0.5096, 0.9908, 0.9642], ["O", 0.7986, 0.665, 0.9627], ["Al", 0.0373, 0.5929, 0.7215], ["O", 0.8292, 0.1525, 0.6419], ["Ga", 0.6526, 0.0175, 0.6578], ["Ga", 0.0371, 0.1084, 0.7326], ["Al", 0.952, 0.5141, 0.7774], ["N", 0.1567, 0.8486, 0.8443], ["O", 0.6669, 0.3414, 0.9642], ["Al", 0.8806, 0.0518, 0.8518], ["O", 0.5127, 0.519, 0.6416], ["O", 0.4832, 0.4946, 0.739], ["N", 0.0408, 0.7419, 0.6963], ["O", 0.8624, 0.0775, 0.7116], ["O", 0.8365, 0.3301, 0.7854], ["O", 0.2265, 0.6618, 0.7004], ["O", 0.1893, 0.8474, 0.6416], ["Ga", 0.9104, 0.779, 0.7603], ["Ga", 0.7296, 0.9584, 0.7395], ["O", 0.7909, 0.4768, 0.9189], ["Al", 0.1769, 0.2707, 0.814], ["O", 0.7075, 0.5407, 0.8571], ["O", 0.4289, 0.2895, 0.6944], ["O", 0.6515, 0.1218, 0.9146], ["Al", 0.6289, 0.2313, 0.786], ["Al", 0.7668, 0.4144, 0.8488], ["O", 0.3338, 0.1871, 0.9652], ["N", 0.2015, 0.1792, 0.9184], ["O", 0.7272, 0.7172, 0.9105], ["Al", 0.3356, 0.6644, 0.8995], ["Ga", 0.2449, 0.0887, 0.7774], ["O", 0.506, 0.8217, 0.9101], ["Ga", 0.9514, 0.3255, 0.8752], ["Al", 0.2305, 0.6172, 0.7845], ["O", 0.1291, 0.0765, 0.8105], ["Al", 0.658, 0.8296, 0.8907], ["N", 0.241, 0.4649, 0.8021], ["Al", 0.4799, 0.6488, 0.6625], ["Al", 0.6215, 0.0852, 0.8759], ["O", 0.6566, 0.3433, 0.6427], ["Al", 0.153, 0.9383, 0.7104], ["Ga", 0.4786, 0.3751, 0.8219], ["O", 0.2006, 0.2815, 0.7382], ["O", 0.6541, 0.0783, 0.7953], ["Ga", 0.9785, 0.551, 0.9068], ["O", 0.1766, 0.8818, 0.9621], ["O", 0.8881, 0.41, 0.7105], ["O", 0.9943, 0.9989, 0.6398], ["O", 0.6397, 0.826, 0.6435], ["N", 0.535, 0.9313, 0.7385], ["O", 0.7519, 0.7905, 0.7413], ["O", 0.5401, 0.7327, 0.6994], ["Al", 0.3963, 0.7373, 0.7216], ["O", 0.3569, 0.7985, 0.8039], ["O", 0.0101, 0.497, 0.9637], ["Ga", 0.7339, 0.439, 0.7271], ["O", 0.4688, 0.0478, 0.8572], ["O", 0.1032, 0.0621, 0.6957], ["O", 0.5191, 0.4249, 0.9145], ["O", 0.5479, 0.6607, 0.8691], ["O", 0.0396, 0.2893, 0.6845], ["O", 0.0743, 0.6021, 0.8059], ["Ga", 0.5208, 0.0893, 0.7184], ["Ga", 0.9887, 0.1222, 0.9238], ["N", 0.5354, 0.5751, 0.8105], ["O", 0.7562, 0.2525, 0.8612], ["Ga", 0.359, 0.0322, 0.6609], ["O", 0.8832, 0.0736, 0.7658], ["O", 0.4089, 0.0663, 0.7892], ["N", 0.093, 0.9591, 0.7496], ["O", 0.1712, 0.6452, 0.9158], ["O", 0.6099, 0.2562, 0.7458], ["O", 0.8162, 0.166, 0.9626], ["Ga", 0.1659, 0.4575, 0.664], ["Al", 0.619, 0.9653, 0.9388], ["O", 0.7882, 0.9661, 0.919], ["Ga", 0.4833, 0.9298, 0.778], ["Ga", 0.5584, 0.4006, 0.667], ["Al", 0.3427, 0.3696, 0.7129], ["O", 0.674, 0.137, 0.691], ["O", 0.1025, 0.5552, 0.754], ["Ga", 0.4016, 0.5023, 0.7751], ["Ga", 0.1219, 0.6578, 0.8451], ["Al", 0.618, 0.5616, 0.8885], ["O", 0.8328, 0.6802, 0.6404], ["Al", 0.3449, 0.3707, 0.9376], ["N", 0.0485, 0.5307, 0.6471], ["N", 0.4885, 0.9944, 0.641], ["O", 0.1783, 0.3188, 0.6388], ["O", 0.3765, 0.6589, 0.757], ["O", 0.3182, 0.6505, 0.9645]]}, "structure_after_r2scan": {"lattice_angstrom": [[9.228, 5.328, 0.0], [-9.228, 5.328, 0.0], [0.0, 0.0, 45.308]], "sites_fractional": [["Si", 0.0112, 0.5028, 0.6095], ["Si", 0.1709, 0.8346, 0.6049], ["Si", 0.9974, 0.9979, 0.6041], ["Si", 0.1709, 0.3297, 0.6022], ["Si", 0.337, 0.668, 0.6049], ["Si", 0.3277, 0.1625, 0.6039], ["Si", 0.5033, 0.501, 0.6042], ["Si", 0.6642, 0.8316, 0.6056], ["Si", 0.4983, 0.0001, 0.6038], ["Si", 0.6664, 0.3328, 0.6064], ["Si", 0.8366, 0.6673, 0.6054], ["Si", 0.835, 0.1665, 0.606], ["C", 0.17, 0.6675, 0.5919], ["C", 0.3329, 0.0003, 0.5901], ["C", 0.1649, 0.1629, 0.5892], ["C", 0.3367, 0.5015, 0.5907], ["C", 0.5009, 0.833, 0.5906], ["C", 0.4987, 0.332, 0.5918], ["C", 0.6691, 0.6677, 0.5914], ["C", 0.8302, 0.998, 0.5914], ["C", 0.6692, 0.1684, 0.5915], ["C", 0.8383, 0.4994, 0.5935], ["C", 0.0025, 0.8327, 0.5914], ["C", 0.0026, 0.3338, 0.5927], ["Si", 0.1669, 0.6666, 0.5498], ["Si", 0.3329, 0.9998, 0.5489], ["Si", 0.1662, 0.1655, 0.5485], ["Si", 0.3343, 0.5008, 0.549], ["Si", 0.5001, 0.8331, 0.5492], ["Si", 0.4997, 0.333, 0.5496], ["Si", 0.6672, 0.6673, 0.5495], ["Si", 0.8319, 0.9993, 0.5496], ["Si", 0.6676, 0.1674, 0.5497], ["Si", 0.835, 0.4996, 0.5506], ["Si", 0.0007, 0.8331, 0.5495], ["Si", 0.9995, 0.3336, 0.55], ["C", 0.1667, 0.5, 0.5355], ["C", 0.3333, 0.8333, 0.5355], ["C", 0.1667, 1.0, 0.5355], ["C", 0.3333, 0.3333, 0.5355], ["C", 0.5, 0.6667, 0.5355], ["C", 0.5, 0.1667, 0.5355], ["C", 0.6667, 0.5, 0.5355], ["C", 0.8333, 0.8333, 0.5355], ["C", 0.6667, 1.0, 0.5355], ["C", 0.8333, 0.3333, 0.5355], ["C", 0.0, 0.6667, 0.5355], ["C", 0.0, 0.1667, 0.5355], ["Si", 0.1667, 0.5, 0.4937], ["Si", 0.3333, 0.8333, 0.4937], ["Si", 0.1667, 1.0, 0.4937], ["Si", 0.3333, 0.3333, 0.4937], ["Si", 0.5, 0.6667, 0.4937], ["Si", 0.5, 0.1667, 0.4937], ["Si", 0.6667, 0.5, 0.4937], ["Si", 0.8333, 0.8333, 0.4937], ["Si", 0.6667, 1.0, 0.4937], ["Si", 0.8333, 0.3333, 0.4937], ["Si", 0.0, 0.6667, 0.4937], ["Si", 0.0, 0.1667, 0.4937], ["C", 0.1667, 0.6667, 0.4798], ["C", 0.3333, 0.0, 0.4798], ["C", 0.1667, 0.1667, 0.4798], ["C", 0.3333, 0.5, 0.4798], ["C", 0.5, 0.8333, 0.4798], ["C", 0.5, 0.3333, 0.4798], ["C", 0.6667, 0.6667, 0.4798], ["C", 0.8333, 0.0, 0.4798], ["C", 0.6667, 0.1667, 0.4798], ["C", 0.8333, 0.5, 0.4798], ["C", 0.0, 0.8333, 0.4798], ["C", 0.0, 0.3333, 0.4798], ["Si", 0.1667, 0.6667, 0.4381], ["Si", 0.3333, 0.0, 0.4381], ["Si", 0.1667, 0.1667, 0.4381], ["Si", 0.3333, 0.5, 0.4381], ["Si", 0.5, 0.8333, 0.4381], ["Si", 0.5, 0.3333, 0.4381], ["Si", 0.6667, 0.6667, 0.4381], ["Si", 0.8333, 0.0, 0.4381], ["Si", 0.6667, 0.1667, 0.4381], ["Si", 0.8333, 0.5, 0.4381], ["Si", 0.0, 0.8333, 0.4381], ["Si", 0.0, 0.3333, 0.4381], ["C", 1.0, 0.5, 0.4244], ["C", 0.1667, 0.8333, 0.4244], ["C", 0.0, 0.0, 0.4244], ["C", 0.1667, 0.3333, 0.4244], ["C", 0.3333, 0.6667, 0.4244], ["C", 0.3333, 0.1667, 0.4244], ["C", 0.5, 0.5, 0.4244], ["C", 0.6667, 0.8333, 0.4244], ["C", 0.5, 1.0, 0.4244], ["C", 0.6667, 0.3333, 0.4244], ["C", 0.8333, 0.6667, 0.4244], ["C", 0.8333, 0.1667, 0.4244], ["Si", 1.0, 0.5, 0.3826], ["Si", 0.1667, 0.8333, 0.3826], ["Si", 0.0, 0.0, 0.3826], ["Si", 0.1667, 0.3333, 0.3826], ["Si", 0.3333, 0.6667, 0.3826], ["Si", 0.3333, 0.1667, 0.3826], ["Si", 0.5, 0.5, 0.3826], ["Si", 0.6667, 0.8333, 0.3826], ["Si", 0.5, 1.0, 0.3826], ["Si", 0.6667, 0.3333, 0.3826], ["Si", 0.8333, 0.6667, 0.3826], ["Si", 0.8333, 0.1667, 0.3826], ["C", 0.1667, 0.6667, 0.3686], ["C", 0.3333, 0.0, 0.3686], ["C", 0.1667, 0.1667, 0.3686], ["C", 0.3333, 0.5, 0.3686], ["C", 0.5, 0.8333, 0.3686], ["C", 0.5, 0.3333, 0.3686], ["C", 0.6667, 0.6667, 0.3686], ["C", 0.8333, 0.0, 0.3686], ["C", 0.6667, 0.1667, 0.3686], ["C", 0.8333, 0.5, 0.3686], ["C", 0.0, 0.8333, 0.3686], ["C", 0.0, 0.3333, 0.3686], ["H", 0.1667, 0.6667, 0.345], ["H", 0.3333, 0.0, 0.345], ["H", 0.1667, 0.1667, 0.345], ["H", 0.3333, 0.5, 0.345], ["H", 0.5, 0.8333, 0.345], ["H", 0.5, 0.3333, 0.345], ["H", 0.6667, 0.6667, 0.345], ["H", 0.8333, 0.0, 0.345], ["H", 0.6667, 0.1667, 0.345], ["H", 0.8333, 0.5, 0.345], ["H", 0.0, 0.8333, 0.345], ["H", 0.0, 0.3333, 0.345], ["Si", 0.0028, 0.5013, 0.9989], ["Si", 0.1677, 0.8402, 0.9975], ["Si", 0.9929, 0.9977, 0.9979], ["Si", 0.1672, 0.3338, 0.0002], ["Si", 0.3316, 0.6658, 1.0], ["Si", 0.3351, 0.1702, 0.0012], ["Si", 0.4974, 0.4977, 0.001], ["Si", 0.6602, 0.8314, 0.001], ["Si", 0.4988, 0.9964, 0.9994], ["Si", 0.6644, 0.3297, 0.0013], ["Si", 0.828, 0.665, 0.9998], ["Si", 0.8295, 0.1661, 0.9993], ["C", 0.1657, 0.671, 0.0128], ["C", 0.3344, 0.0019, 0.0133], ["C", 0.1626, 0.1641, 0.0131], ["C", 0.3324, 0.4988, 0.0145], ["C", 0.4966, 0.831, 0.0145], ["C", 0.5007, 0.3339, 0.0148], ["C", 0.6636, 0.6659, 0.0141], ["C", 0.83, 0.9996, 0.0131], ["C", 0.6647, 0.1651, 0.014], ["C", 0.8332, 0.4999, 0.0126], ["C", 0.9964, 0.8324, 0.0123], ["C", 0.9988, 0.3322, 0.0132], ["Si", 0.1664, 0.6681, 0.0548], ["Si", 0.3336, 0.9999, 0.0551], ["Si", 0.165, 0.1656, 0.0552], ["Si", 0.3333, 0.4998, 0.0557], ["Si", 0.4991, 0.8327, 0.0557], ["Si", 0.5, 0.333, 0.0561], ["Si", 0.6659, 0.6665, 0.0557], ["Si", 0.8333, 0.0003, 0.0552], ["Si", 0.6662, 0.1662, 0.0555], ["Si", 0.834, 0.5004, 0.0552], ["Si", 0.9994, 0.8331, 0.0548], ["Si", 0.9998, 0.3329, 0.0551], ["C", 0.1667, 0.5, 0.0693], ["C", 0.3333, 0.8333, 0.0693], ["C", 0.1667, 1.0, 0.0693], ["C", 0.3333, 0.3333, 0.0693], ["C", 0.5, 0.6667, 0.0693], ["C", 0.5, 0.1667, 0.0693], ["C", 0.6667, 0.5, 0.0693], ["C", 0.8333, 0.8333, 0.0693], ["C", 0.6667, 1.0, 0.0693], ["C", 0.8333, 0.3333, 0.0693], ["C", 0.0, 0.6667, 0.0693], ["C", 0.0, 0.1667, 0.0693], ["Si", 0.1667, 0.5, 0.1111], ["Si", 0.3333, 0.8333, 0.1111], ["Si", 0.1667, 1.0, 0.1111], ["Si", 0.3333, 0.3333, 0.1111], ["Si", 0.5, 0.6667, 0.1111], ["Si", 0.5, 0.1667, 0.1111], ["Si", 0.6667, 0.5, 0.1111], ["Si", 0.8333, 0.8333, 0.1111], ["Si", 0.6667, 1.0, 0.1111], ["Si", 0.8333, 0.3333, 0.1111], ["Si", 0.0, 0.6667, 0.1111], ["Si", 0.0, 0.1667, 0.1111], ["C", 0.1667, 0.6667, 0.1251], ["C", 0.3333, 0.0, 0.1251], ["C", 0.1667, 0.1667, 0.1251], ["C", 0.3333, 0.5, 0.1251], ["C", 0.5, 0.8333, 0.1251], ["C", 0.5, 0.3333, 0.1251], ["C", 0.6667, 0.6667, 0.1251], ["C", 0.8333, 0.0, 0.1251], ["C", 0.6667, 0.1667, 0.1251], ["C", 0.8333, 0.5, 0.1251], ["C", 0.0, 0.8333, 0.1251], ["C", 0.0, 0.3333, 0.1251], ["Si", 0.1667, 0.6667, 0.1667], ["Si", 0.3333, 0.0, 0.1667], ["Si", 0.1667, 0.1667, 0.1667], ["Si", 0.3333, 0.5, 0.1667], ["Si", 0.5, 0.8333, 0.1667], ["Si", 0.5, 0.3333, 0.1667], ["Si", 0.6667, 0.6667, 0.1667], ["Si", 0.8333, 0.0, 0.1667], ["Si", 0.6667, 0.1667, 0.1667], ["Si", 0.8333, 0.5, 0.1667], ["Si", 0.0, 0.8333, 0.1667], ["Si", 0.0, 0.3333, 0.1667], ["C", 1.0, 0.5, 0.1805], ["C", 0.1667, 0.8333, 0.1805], ["C", 0.0, 0.0, 0.1805], ["C", 0.1667, 0.3333, 0.1805], ["C", 0.3333, 0.6667, 0.1805], ["C", 0.3333, 0.1667, 0.1805], ["C", 0.5, 0.5, 0.1805], ["C", 0.6667, 0.8333, 0.1805], ["C", 0.5, 1.0, 0.1805], ["C", 0.6667, 0.3333, 0.1805], ["C", 0.8333, 0.6667, 0.1805], ["C", 0.8333, 0.1667, 0.1805], ["Si", 1.0, 0.5, 0.2223], ["Si", 0.1667, 0.8333, 0.2223], ["Si", 0.0, 0.0, 0.2223], ["Si", 0.1667, 0.3333, 0.2223], ["Si", 0.3333, 0.6667, 0.2223], ["Si", 0.3333, 0.1667, 0.2223], ["Si", 0.5, 0.5, 0.2223], ["Si", 0.6667, 0.8333, 0.2223], ["Si", 0.5, 1.0, 0.2223], ["Si", 0.6667, 0.3333, 0.2223], ["Si", 0.8333, 0.6667, 0.2223], ["Si", 0.8333, 0.1667, 0.2223], ["C", 0.1667, 0.6667, 0.2362], ["C", 0.3333, 0.0, 0.2362], ["C", 0.1667, 0.1667, 0.2362], ["C", 0.3333, 0.5, 0.2362], ["C", 0.5, 0.8333, 0.2362], ["C", 0.5, 0.3333, 0.2362], ["C", 0.6667, 0.6667, 0.2362], ["C", 0.8333, 0.0, 0.2362], ["C", 0.6667, 0.1667, 0.2362], ["C", 0.8333, 0.5, 0.2362], ["C", 0.0, 0.8333, 0.2362], ["C", 0.0, 0.3333, 0.2362], ["H", 0.1667, 0.6667, 0.2598], ["H", 0.3333, 0.0, 0.2598], ["H", 0.1667, 0.1667, 0.2598], ["H", 0.3333, 0.5, 0.2598], ["H", 0.5, 0.8333, 0.2598], ["H", 0.5, 0.3333, 0.2598], ["H", 0.6667, 0.6667, 0.2598], ["H", 0.8333, 0.0, 0.2598], ["H", 0.6667, 0.1667, 0.2598], ["H", 0.8333, 0.5, 0.2598], ["H", 0.0, 0.8333, 0.2598], ["H", 0.0, 0.3333, 0.2598], ["N", 0.0025, 0.164, 0.8787], ["Ga", 0.1204, 0.1476, 0.6618], ["Al", 0.6287, 0.6213, 0.7195], ["O", 0.3452, 0.6595, 0.6421], ["Al", 0.8744, 0.2168, 0.6925], ["Al", 0.8512, 0.1483, 0.7904], ["O", 0.3026, 0.1437, 0.6404], ["N", 0.3436, 0.9733, 0.7008], ["O", 0.8819, 0.7324, 0.8005], ["Al", 0.66, 0.4802, 0.9442], ["Ga", 0.2088, 0.2298, 0.8806], ["O", 0.6371, 0.3217, 0.8164], ["O", 0.6599, 0.8315, 0.9642], ["O", 0.3358, 0.4829, 0.6859], ["N", 0.8815, 0.5674, 0.75], ["N", 0.9587, 0.4883, 0.8648], ["O", 0.2977, 0.4795, 0.9167], ["Ga", 0.873, 0.6461, 0.6768], ["O", 0.5008, 0.4798, 0.9645], ["Al", 0.8015, 0.8193, 0.9438], ["Al", 0.1793, 0.5088, 0.9456], ["O", 0.2838, 0.6185, 0.8596], ["Ga", 0.3416, 0.9196, 0.8281], ["Al", 0.1647, 0.6991, 0.667], ["O", 0.9486, 0.3326, 0.9164], ["O", 0.9614, 0.1597, 0.8206], ["N", 0.698, 0.5229, 0.6965], ["Ga", 0.7221, 0.6714, 0.8266], ["Ga", 0.0282, 0.8695, 0.826], ["O", 0.6975, 0.9569, 0.8639], ["Ga", 0.375, 0.5326, 0.8376], ["O", 0.8624, 0.857, 0.8458], ["O", 0.3552, 0.2688, 0.7883], ["N", 0.9845, 0.9854, 0.9582], ["Al", 0.179, 0.0322, 0.9475], ["N", 0.3152, 0.3192, 0.8472], ["Ga", 0.7669, 0.2705, 0.9369], ["O", 0.1834, 0.3493, 0.9634], ["O", 0.5087, 0.9852, 0.9642], ["O", 0.798, 0.6583, 0.9628], ["Al", 0.0442, 0.5718, 0.7205], ["O", 0.827, 0.156, 0.6429], ["Ga", 0.6501, 0.0075, 0.6568], ["Ga", 0.0392, 0.0877, 0.7302], ["Al", 0.9555, 0.4921, 0.7768], ["N", 0.1557, 0.825, 0.843], ["O", 0.6636, 0.3323, 0.9643], ["Al", 0.8785, 0.0315, 0.8509], ["O", 0.5145, 0.515, 0.6416], ["O", 0.4863, 0.4736, 0.7382], ["N", 0.0459, 0.7219, 0.6962], ["O", 0.8649, 0.0536, 0.7093], ["O", 0.8389, 0.3074, 0.7843], ["O", 0.2356, 0.6515, 0.7009], ["O", 0.1895, 0.8399, 0.6419], ["Ga", 0.9144, 0.7561, 0.7593], ["Ga", 0.7333, 0.9367, 0.7371], ["O", 0.7893, 0.4639, 0.9189], ["Al", 0.178, 0.248, 0.8137], ["O", 0.7044, 0.5205, 0.8571], ["O", 0.4168, 0.2754, 0.6909], ["O", 0.6429, 0.1031, 0.914], ["Al", 0.6316, 0.2092, 0.7855], ["Al", 0.7661, 0.3958, 0.849], ["O", 0.3303, 0.1841, 0.9649], ["N", 0.1966, 0.1682, 0.9185], ["O", 0.7253, 0.7039, 0.9105], ["Al", 0.3348, 0.6451, 0.8985], ["Ga", 0.2478, 0.0697, 0.776], ["O", 0.5014, 0.8063, 0.9094], ["Ga", 0.9449, 0.3045, 0.8752], ["Al", 0.2333, 0.5932, 0.7842], ["O", 0.1343, 0.056, 0.8098], ["Al", 0.6546, 0.813, 0.8908], ["N", 0.2445, 0.4414, 0.8015], ["Al", 0.4808, 0.6418, 0.6623], ["Al", 0.6169, 0.0644, 0.8753], ["O", 0.6528, 0.3326, 0.6423], ["Al", 0.1563, 0.9165, 0.7104], ["Ga", 0.4799, 0.3528, 0.8219], ["O", 0.2041, 0.2574, 0.7383], ["O", 0.6572, 0.0555, 0.7945], ["Ga", 0.9767, 0.5297, 0.9076], ["O", 0.1744, 0.8763, 0.9621], ["O", 0.8976, 0.3868, 0.7087], ["O", 0.9913, 0.0011, 0.6395], ["O", 0.6387, 0.8239, 0.6431], ["N", 0.5378, 0.9067, 0.7379], ["O", 0.7562, 0.7686, 0.7409], ["O", 0.5508, 0.7147, 0.6993], ["Al", 0.403, 0.7125, 0.7215], ["O", 0.3581, 0.7756, 0.8029], ["O", 0.0164, 0.4938, 0.9631], ["Ga", 0.7435, 0.4136, 0.7258], ["O", 0.467, 0.025, 0.8554], ["O", 0.1102, 0.0399, 0.6946], ["O", 0.5187, 0.4099, 0.9147], ["O", 0.5427, 0.6412, 0.8697], ["O", 0.0553, 0.2682, 0.6842], ["O", 0.0763, 0.5759, 0.8057], ["Ga", 0.5252, 0.0646, 0.7181], ["Ga", 0.9841, 0.1152, 0.9242], ["N", 0.5371, 0.5536, 0.8107], ["O", 0.7514, 0.2322, 0.861], ["Ga", 0.3585, 0.0275, 0.6612], ["O", 0.885, 0.0528, 0.7637], ["O", 0.4103, 0.0423, 0.788], ["N", 0.0952, 0.9375, 0.749], ["O", 0.171, 0.6266, 0.9149], ["O", 0.6139, 0.2335, 0.7452], ["O", 0.8144, 0.1589, 0.9628], ["Ga", 0.1636, 0.4422, 0.6643], ["Al", 0.6097, 0.9483, 0.9387], ["O", 0.784, 0.9529, 0.9187], ["Ga", 0.4878, 0.9067, 0.7774], ["Ga", 0.5605, 0.3943, 0.6666], ["Al", 0.3408, 0.3562, 0.7124], ["O", 0.6778, 0.1175, 0.6913], ["O", 0.1076, 0.5361, 0.7536], ["Ga", 0.406, 0.4788, 0.775], ["Ga", 0.1188, 0.6339, 0.8449], ["Al", 0.617, 0.5453, 0.8886], ["O", 0.8321, 0.6741, 0.6409], ["Al", 0.344, 0.3557, 0.9385], ["N", 0.0516, 0.5216, 0.6475], ["N", 0.4887, 0.995, 0.6409], ["O", 0.1912, 0.3214, 0.6378], ["O", 0.3806, 0.635, 0.757], ["O", 0.3245, 0.6509, 0.9648]]}, "definitions": "The barrier for holes is the channel's valence edge less the insulator's, and that for electrons is the insulator's conduction edge less the channel's. By our own rule, the glass's valence edge passes over one filled level for every 20 anions, which in oxides usually puts it 0.2 to 0.7 eV under the highest, and with nitrogen can put it further. Its conduction edge passes over up to as many empty levels that are spread over fewer than ten atoms.", "run_times": ["r²SCAN and HSE06 on the channel's crystal (8 atoms): 8 s on 16 vCPUs (Intel Xeon).", "melt, quench and vibrations of the glass with PET-MAD, 6 runs (128 atoms): 2,276 to 3,330 s each on 4 vCPUs (AMD EPYC).", "r²SCAN relaxation of the glass in the DFT code, 6 runs (128 atoms): 139 to 602 s each on 16 vCPUs (AMD EPYC, Intel Xeon).", "levels of the glass in the DFT code, once with HSE06 and twice with dielectric-dependent PBE0, 6 runs (128 atoms): 248 to 465 s each on 16 vCPUs (AMD EPYC, Intel Xeon).", "melt and quench of the insulator on the channel with PET-MAD, 10 runs (297 atoms): 1,464 to 3,398 s each on 16 vCPUs (AMD EPYC).", "r²SCAN relaxation of the stack in the DFT code, 10 runs (393 atoms): 139 to 322 s each on 16 vCPUs (AMD EPYC, Intel Xeon)."]}